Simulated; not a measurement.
{"formula": "LaPd3Zn9", "space_group": "C2/m", "property": "electric field gradients and quadrupole couplings", "method": {"name": "r²SCAN", "program": "our DFT code", "known_error": "In our tests on 74 crystals, 83 quadrupole couplings of various elements lay typically 10% from the measured ones, and within 25% four times in five, though small ones can be far off."}, "notes": ["The gradients are for atoms at rest. Vzz is the tensor's principal value of largest size. A coupling is the size of eQVzz/h, for the isotope's tabulated quadrupole moment Q (Stone, IAEA, INDC(NDS)-0833, 2021). A site's number counts its element's sites in the structure's order."], "caution": "Some of these results are doubtful; see the notes after them.", "values": {"sites": {"La": {"Vzz_1e21_V_per_m2": 10.0, "asymmetry": 0.41, "Vzz_axis": "along a", "isotope": "139La", "quadrupole_coupling_size_MHz": 50.0, "highest_NQR_line_MHz": 10.5}, "Pd1": {"Vzz_1e21_V_per_m2": -0.64, "asymmetry": 0.41, "isotope": "105Pd", "quadrupole_coupling_size_MHz": 10.2, "highest_NQR_line_MHz": 2.96}, "Pd2": {"Vzz_1e21_V_per_m2": -7.4, "asymmetry": 0.21, "isotope": "105Pd", "quadrupole_coupling_size_MHz": 118, "highest_NQR_line_MHz": 35.1}, "Zn1": {"Vzz_1e21_V_per_m2": 4.23, "asymmetry": 0.62, "isotope": "67Zn", "quadrupole_coupling_size_MHz": 12.5, "highest_NQR_line_MHz": 3.52}, "Zn2": {"Vzz_1e21_V_per_m2": -4.78, "asymmetry": 0.61, "isotope": "67Zn", "quadrupole_coupling_size_MHz": 14.1, "highest_NQR_line_MHz": 3.97}, "Zn3": {"Vzz_1e21_V_per_m2": -3.25, "asymmetry": 0.94, "isotope": "67Zn", "quadrupole_coupling_size_MHz": 9.59, "highest_NQR_line_MHz": 2.56}}}, "structure": {"cell": {"a": 5.259, "b": 12.62, "c": 6.768, "beta": 111.38}, "sites": [["La", "2a", 0, 0, 0], ["Pd", "2c", 0, 0, 0.5], ["Pd", "4e", 0.25, 0.25, 0], ["Zn", "2d", 0, 0.5, 0.5], ["Zn", "8j", 0.1056, 0.3869, 0.2247], ["Zn", "8j", 0.1583, 0.1791, 0.3491]], "relaxed_in": "r²SCAN", "starting_structure": "a calculated one from the Alexandria database"}, "ground_state": {"method": "r²SCAN", "program": "our DFT code", "energy_above_hull_meV_per_atom": 68, "magnetic_order": "none"}, "notes_on_the_results": {"notes": ["The gradient at Pd1 and Pd2 is what is left of large parts that cancel. In our repeats of gradients over 0.3 × 10²¹ V/m² that passed our other checks, our DFT code's and VASP's sizes differed by over a quarter at 3 of 36 sites of Pd and 12 of 55 of Pt.", "At Pd1, Pd2, Zn1, Zn2 and Zn3, a coarser mesh of k-points may change the gradient by up to a quarter, or by 0.04 × 10²¹ V/m² where it is small.", "Where the asymmetry is near 1, Vzz's sign and axis say little."]}, "run_times": {"this_property": ["Our DFT code, r²SCAN single point with electric field gradients, 2 runs (13 atoms): 17 s (450 k-points) and 41 s (900 k-points) on 16 vCPUs."]}}